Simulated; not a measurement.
{"material": "Nb₅Te₄ on Si(110)", "family": "metallic compounds on silicon and germanium", "design": {"semiconductor": "Si", "face": "(110)", "contact": "Nb5Te4"}, "name": "Nb₅Te₄ on Si(110)", "semiconductor": "Si", "semiconductor_face": "(110)", "contact": "Nb5Te4", "contact_structure": "relaxed from COD 1522884", "contact_space_group": "I4/m", "spin": "none, so any magnetic order is left out", "terminating_element": null, "segregated_element": null, "method": "Periodic cells of alternating semiconductor and contact, each with two interfaces and its own orientation of the contact, which takes the strain. The learned potential PET-MAD chose each cell's endings and arrangement. Our DFT code then relaxed all but the semiconductor's middle in r²SCAN (PAW, 480 eV). A barrier joins r²SCAN's Fermi level to the bulk's HSE06 band edges through the electrostatic potential in that middle, with spin–orbit coupling in the valence edge. It and the interface energy are means of the cell's two interfaces. The interface energy is against the bulk semiconductor and the strained contact, whose strain energy is the learned potential's, at the chemical potentials given, which are in the middle of any range that is left free, and against the pure element for any added atoms. That with no reservoir has each cell at the potentials that favour it least, of those that the two crystals allow. A relaxation has settled once its forces are under 0.12 eV/Å and the next step promises under 0.03 eV, or once they are under 0.35 eV/Å and two steps have gained under 0.03 eV.", "check_against_measurements": {"summary": "This method failed its comparison with measurements on such contacts. Against published barriers of 12 compound contacts on Si and Ge, half of them sputtered nitrides and most with one reading, it was 0.30 eV off (root mean square). The difference between two contacts was 0.36 eV off, which is worse than the 0.26 eV of predicting none, and had the right sign in only 7 of 18 pairs that differ by 0.2 eV or more. Three of the nitrides, including the worst miss, had an amorphous layer at the interface, which the calculation lacks, but it fails without them too. SiGe and interface energies are unchecked. So these values are this method's, and aren't known to be a real contact's.", "properties": {}}, "notes": ["every interface is clean and at 0 K; the search lets the outer 3 to 4 Å of each crystal mix, which for a reactive metal can take up most or all of the contact, as that may be only 11 Å thick", "the search is short and can miss the lowest arrangement, and the barriers have no image lowering or band bending", "the k-mesh is shifted to leave out the zone's centre, so states at a band's very edge aren't sampled; a negative barrier means that the Fermi level lies in the band, and its size is rough", "VASP supplied the band edges' small steps from the k-mesh to the true extrema, and the spin–orbit shift"], "caution": "Some of these results are doubtful; see the notes after them.", "electron_barrier_eV": 0.43, "hole_barrier_eV": 0.69, "hse06_band_gap_eV": 1.12, "interface_energy_J_per_m2": 0.78, "interface_energy_with_no_reservoir_J_per_m2": 0.95, "values_are": "means over the cells", "cells_without_a_result": 0, "barrier_standard_error_eV": 0.09, "barrier_standard_error_is": "from the difference between a cell's two interfaces", "chemical_potentials_against_the_elements_eV": {"Si": 0.0, "Nb": -0.4, "Te": -0.5}, "cells": [{"contact_face": "(100)", "contact_strains_percent": [4.9, 3.5], "area_angstrom2": 83.7, "formula": "Nb31Si103Te26", "electron_barrier_eV": 0.54, "hole_barrier_eV": 0.58, "interface_energy_J_per_m2": 0.8, "k_mesh": [4, 4, 1], "largest_force_eV_per_angstrom": 0.053, "relaxation_settled": true, "thickest_mixed_layer_angstrom": 0.0, "contact_atoms": 57, "contact_atoms_over_3.6_angstrom_from_the_semiconductors": 42, "structure_from_the_learned_potential": {"lattice_angstrom": [[7.693, 0.0, 0.0], [0.0, 10.879, 0.0], [1.802, 4.983, 41.246]], "species": ["Nb", "Nb", "Nb", "Nb", "Te", "Te", "Te", "Te", "Te", "Te", "Nb", "Nb", "Si", "Si", "Si", "Si", "Si", "Si", "Si", "Si", "Si", "Si", "Si", "Si", "Si", "Si", "Si", "Si", "Si", "Si", "Si", "Si", "Si", "Si", "Si", "Si", "Si", "Si", "Si", "Si", "Si", "Si", "Si", "Si", "Si", "Si", "Si", "Si", "Si", "Si", "Si", "Si", "Si", "Si", "Si", "Si", "Si", "Si", "Si", "Si", "Si", "Si", "Si", "Si", "Si", "Si", "Si", "Si", "Si", "Si", "Si", "Si", "Si", "Si", "Si", "Si", "Si", "Si", "Si", "Si", "Si", "Si", "Si", "Si", "Si", "Si", "Si", "Si", "Si", "Si", "Si", "Si", "Si", "Si", "Si", "Si", "Si", "Si", "Si", "Si", "Si", "Si", "Si", "Si", "Si", "Si", "Si", "Si", "Si", "Si", "Si", "Si", "Si", "Si", "Si", "Nb", "Nb", "Nb", "Te", "Te", "Nb", "Nb", "Te", "Te", "Nb", "Nb", "Nb", "Nb", "Te", "Te", "Te", "Te", "Nb", "Nb", "Nb", "Nb", "Te", "Te", "Nb", "Nb", "Te", "Te", "Nb", "Nb", "Nb", "Nb", "Te", "Te", "Te", "Te", "Nb", "Nb", "Nb", "Nb", "Te", "Te", "Nb", "Nb", "Te", "Te"], "cartesian_positions_angstrom": [[1.821, 0.594, -16.275], [5.941, 0.49, -16.324], [5.806, 8.474, -15.931], [1.948, 8.346, -15.734], [1.933, 3.057, -14.898], [5.788, 2.989, -14.933], [3.855, 10.145, -14.687], [0.052, 10.05, -14.577], [1.95, 6.798, -13.382], [5.785, 6.889, -13.496], [0.022, 1.716, -13.322], [3.845, 1.728, -13.281], [0.014, 3.764, -11.674], [3.856, 3.772, -11.673], [0.012, 10.037, -11.608], [3.855, 10.065, -11.626], [1.942, 8.571, -11.564], [5.772, 8.576, -11.602], [5.787, 2.291, -11.51], [1.932, 2.291, -11.501], [3.858, 5.437, -9.88], [0.006, 5.444, -9.888], [1.937, 6.889, -9.801], [5.776, 6.894, -9.828], [0.008, 0.011, -9.433], [3.857, 0.005, -9.439], [1.934, 1.318, -9.4], [5.778, 1.322, -9.405], [0.006, 4.181, -7.796], [3.853, 4.177, -7.79], [5.776, 8.068, -7.731], [1.929, 8.068, -7.717], [0.007, 9.424, -7.638], [3.854, 9.424, -7.64], [1.928, 2.822, -7.651], [5.777, 2.822, -7.652], [5.774, 6.782, -5.766], [5.774, 1.384, -5.774], [1.927, 6.778, -5.759], [1.928, 1.381, -5.774], [0.002, -0.003, -5.773], [0.003, 5.439, -5.788], [3.852, -0.004, -5.774], [3.851, 5.44, -5.786], [0.0, 9.519, -3.846], [0.0, 4.08, -3.846], [3.846, 9.519, -3.846], [3.846, 4.08, -3.846], [1.923, 2.72, -3.846], [1.923, 8.159, -3.846], [5.77, 2.72, -3.846], [5.77, 8.159, -3.846], [1.923, 1.36, -1.923], [1.923, 6.8, -1.923], [5.77, 1.36, -1.923], [5.77, 6.8, -1.923], [3.846, 5.44, -1.923], [3.846, 0.0, -1.923], [0.0, 5.44, -1.923], [0.0, 0.0, -1.923], [3.846, 4.08, 0.0], [3.846, 9.519, 0.0], [0.0, 4.08, 0.0], [0.0, 9.519, 0.0], [5.77, 8.159, 0.0], [5.77, 2.72, 0.0], [1.923, 8.159, 0.0], [1.923, 2.72, 0.0], [5.77, 6.8, 1.923], [5.77, 1.36, 1.923], [1.923, 6.8, 1.923], [1.923, 1.36, 1.923], [0.0, 0.0, 1.923], [0.0, 5.44, 1.923], [3.846, 0.0, 1.923], [3.846, 5.44, 1.923], [0.0, 9.519, 3.846], [0.0, 4.08, 3.846], [3.846, 9.519, 3.846], [3.846, 4.08, 3.846], [1.923, 2.72, 3.846], [1.923, 8.159, 3.846], [5.77, 2.72, 3.846], [5.77, 8.159, 3.846], [1.923, 1.372, 5.77], [1.921, 6.782, 5.762], [5.764, 1.366, 5.767], [5.766, 6.783, 5.754], [3.843, 5.418, 5.8], [3.84, -0.0, 5.773], [-0.004, 5.424, 5.79], [-0.0, 0.01, 5.767], [1.92, 2.74, 7.691], [5.758, 2.731, 7.686], [3.835, 9.479, 7.67], [0.002, 9.496, 7.669], [5.77, 8.143, 7.669], [1.912, 8.125, 7.694], [-0.01, 4.094, 7.755], [3.843, 4.109, 7.78], [1.917, 1.3, 9.555], [5.758, 1.279, 9.537], [3.83, 10.802, 9.634], [5.724, 6.815, 9.606], [-0.002, 10.817, 9.64], [1.946, 6.781, 9.639], [7.672, 5.456, 9.716], [3.842, 5.358, 9.818], [2.055, 2.876, 11.254], [5.616, 2.791, 11.279], [5.757, 8.408, 11.364], [1.924, 8.318, 11.434], [7.658, 3.978, 11.609], [7.707, 9.685, 11.736], [3.823, 9.717, 11.75], [3.852, 4.373, 12.28], [7.758, 1.386, 12.5], [3.755, 1.478, 12.725], [5.786, 6.4, 13.098], [1.969, 6.414, 13.327], [1.578, 3.573, 13.778], [6.077, 3.506, 13.82], [1.862, 0.488, 14.539], [5.799, 0.599, 14.428], [4.07, 5.527, 15.052], [7.455, 5.668, 15.19], [3.764, 2.589, 15.295], [7.727, 2.41, 15.64], [7.608, 8.392, 15.778], [3.846, 8.243, 15.954], [1.881, 4.376, 16.636], [5.766, 4.1, 16.83], [1.846, 9.942, 17.196], [5.752, 10.136, 16.942], [1.691, 7.129, 17.654], [5.903, 6.899, 17.515], [3.792, 1.096, 17.918], [7.647, 1.05, 18.188], [7.398, 9.017, 18.802], [4.036, 9.024, 18.789], [7.62, 6.08, 19.597], [3.801, 6.132, 19.37], [2.054, 0.05, 19.901], [5.536, 0.217, 19.98], [1.873, 8.117, 20.369], [5.694, 7.909, 20.673], [1.869, 2.88, 20.785], [5.657, 2.979, 20.697], [7.599, 9.851, 21.626], [3.816, 9.684, 21.782], [7.581, 4.578, 22.114], [3.794, 4.762, 21.879], [7.502, 1.739, 22.542], [3.866, 1.577, 22.412], [1.844, 6.583, 23.017], [5.675, 6.55, 23.227], [5.479, 3.578, 23.664], [2.039, 3.585, 23.644], [5.655, 0.645, 24.446], [1.856, 0.685, 24.33]]}, "structure_relaxed_in_r2scan": {"lattice_angstrom": [[7.693, 0.0, 0.0], [0.0, 10.879, 0.0], [1.807, 5.039, 41.264]], "species": ["Nb", "Nb", "Nb", "Nb", "Te", "Te", "Te", "Te", "Te", "Te", "Nb", "Nb", "Si", "Si", "Si", "Si", "Si", "Si", "Si", "Si", "Si", "Si", "Si", "Si", "Si", "Si", "Si", "Si", "Si", "Si", "Si", "Si", "Si", "Si", "Si", "Si", "Si", "Si", "Si", "Si", "Si", "Si", "Si", "Si", "Si", "Si", "Si", "Si", "Si", "Si", "Si", "Si", "Si", "Si", "Si", "Si", "Si", "Si", "Si", "Si", "Si", "Si", "Si", "Si", "Si", "Si", "Si", "Si", "Si", "Si", "Si", "Si", "Si", "Si", "Si", "Si", "Si", "Si", "Si", "Si", "Si", "Si", "Si", "Si", "Si", "Si", "Si", "Si", "Si", "Si", "Si", "Si", "Si", "Si", "Si", "Si", "Si", "Si", "Si", "Si", "Si", "Si", "Si", "Si", "Si", "Si", "Si", "Si", "Si", "Si", "Si", "Si", "Si", "Si", "Si", "Nb", "Nb", "Nb", "Te", "Te", "Nb", "Nb", "Te", "Te", "Nb", "Nb", "Nb", "Nb", "Te", "Te", "Te", "Te", "Nb", "Nb", "Nb", "Nb", "Te", "Te", "Nb", "Nb", "Te", "Te", "Nb", "Nb", "Nb", "Nb", "Te", "Te", "Te", "Te", "Nb", "Nb", "Nb", "Nb", "Te", "Te", "Nb", "Nb", "Te", "Te"], "cartesian_positions_angstrom": [[1.777, 0.516, -16.207], [5.955, 0.412, -16.224], [5.826, 8.419, -15.87], [1.906, 8.314, -15.656], [1.915, 3.039, -14.93], [5.783, 2.973, -14.96], [3.836, 10.127, -14.637], [0.048, 10.044, -14.481], [1.928, 6.74, -13.348], [5.779, 6.816, -13.465], [0.002, 1.746, -13.317], [3.85, 1.746, -13.264], [-0.0, 3.779, -11.688], [3.849, 3.787, -11.704], [-0.007, 9.958, -11.579], [3.85, 10.031, -11.62], [1.943, 8.535, -11.542], [5.746, 8.522, -11.596], [5.78, 2.25, -11.526], [1.916, 2.269, -11.522], [3.848, 5.416, -9.863], [-0.004, 5.425, -9.868], [1.927, 6.86, -9.791], [5.764, 6.866, -9.82], [0.002, 0.019, -9.436], [3.843, 0.005, -9.442], [1.926, 1.33, -9.403], [5.765, 1.325, -9.401], [-0.001, 4.173, -7.786], [3.845, 4.167, -7.783], [5.768, 8.057, -7.735], [1.924, 8.06, -7.719], [-0.001, 9.417, -7.651], [3.847, 9.419, -7.65], [1.92, 2.817, -7.645], [5.771, 2.817, -7.647], [5.77, 6.784, -5.764], [5.77, 1.375, -5.772], [1.922, 6.78, -5.757], [1.923, 1.374, -5.772], [-0.0, -0.01, -5.78], [-0.001, 5.441, -5.786], [3.847, -0.01, -5.78], [3.847, 5.441, -5.787], [0.0, 9.519, -3.846], [0.0, 4.08, -3.846], [3.846, 9.519, -3.846], [3.846, 4.08, -3.846], [1.923, 2.72, -3.846], [1.923, 8.159, -3.846], [5.77, 2.72, -3.846], [5.77, 8.159, -3.846], [1.923, 1.36, -1.923], [1.923, 6.8, -1.923], [5.77, 1.36, -1.923], [5.77, 6.8, -1.923], [3.846, 5.44, -1.923], [3.846, 0.0, -1.923], [0.0, 5.44, -1.923], [0.0, 0.0, -1.923], [3.846, 4.08, 0.0], [3.846, 9.519, 0.0], [0.0, 4.08, 0.0], [0.0, 9.519, 0.0], [5.77, 8.159, 0.0], [5.77, 2.72, 0.0], [1.923, 8.159, 0.0], [1.923, 2.72, 0.0], [5.77, 6.8, 1.923], [5.77, 1.36, 1.923], [1.923, 6.8, 1.923], [1.923, 1.36, 1.923], [0.0, 0.0, 1.923], [0.0, 5.44, 1.923], [3.846, 0.0, 1.923], [3.846, 5.44, 1.923], [0.0, 9.519, 3.846], [0.0, 4.08, 3.846], [3.846, 9.519, 3.846], [3.846, 4.08, 3.846], [1.923, 2.72, 3.846], [1.923, 8.159, 3.846], [5.77, 2.72, 3.846], [5.77, 8.159, 3.846], [1.926, 1.372, 5.766], [1.922, 6.786, 5.768], [5.767, 1.367, 5.766], [5.77, 6.787, 5.758], [3.848, 5.42, 5.807], [3.844, -0.004, 5.773], [-0.002, 5.43, 5.788], [0.003, 0.008, 5.781], [1.927, 2.762, 7.669], [5.766, 2.744, 7.678], [3.842, 9.479, 7.673], [0.003, 9.493, 7.687], [5.776, 8.13, 7.683], [1.916, 8.119, 7.705], [-0.005, 4.113, 7.763], [3.851, 4.135, 7.806], [1.921, 1.318, 9.516], [5.769, 1.294, 9.531], [3.832, 10.811, 9.609], [5.725, 6.827, 9.64], [0.012, 10.822, 9.654], [1.967, 6.792, 9.662], [7.686, 5.462, 9.742], [3.857, 5.37, 9.862], [2.036, 2.78, 11.314], [5.636, 2.762, 11.313], [5.728, 8.435, 11.395], [1.96, 8.335, 11.459], [7.684, 3.972, 11.649], [7.718, 9.662, 11.75], [3.817, 9.812, 11.758], [3.844, 4.324, 12.357], [7.719, 1.334, 12.506], [3.812, 1.556, 12.854], [5.796, 6.422, 13.131], [1.95, 6.401, 13.383], [1.58, 3.573, 13.807], [6.08, 3.554, 13.812], [1.842, 0.605, 14.609], [5.811, 0.593, 14.48], [4.101, 5.476, 15.069], [7.454, 5.712, 15.237], [3.864, 2.675, 15.408], [7.642, 2.458, 15.696], [7.589, 8.456, 15.853], [3.863, 8.181, 16.048], [1.872, 4.406, 16.666], [5.809, 4.196, 16.943], [1.963, 9.912, 17.286], [5.664, 10.182, 17.057], [1.616, 7.143, 17.729], [5.971, 6.926, 17.631], [3.757, 1.207, 17.968], [7.664, 1.021, 18.236], [7.433, 9.044, 18.846], [4.013, 8.962, 18.89], [7.655, 6.01, 19.68], [3.785, 6.121, 19.45], [2.155, 0.036, 19.96], [5.461, 0.195, 19.988], [1.811, 8.134, 20.447], [5.756, 7.842, 20.722], [1.884, 2.806, 20.906], [5.635, 2.956, 20.729], [7.578, 9.904, 21.654], [3.855, 9.65, 21.861], [7.573, 4.524, 22.181], [3.798, 4.753, 21.98], [7.39, 1.784, 22.674], [3.948, 1.563, 22.498], [1.825, 6.576, 23.097], [5.692, 6.523, 23.32], [5.496, 3.587, 23.765], [1.983, 3.57, 23.73], [5.631, 0.637, 24.584], [1.862, 0.684, 24.398]]}}, {"contact_face": "(110)", "contact_strains_percent": [6.2, -3.6], "area_angstrom2": 83.7, "formula": "Nb42Si105Te24", "electron_barrier_eV": 0.36, "hole_barrier_eV": 0.76, "interface_energy_J_per_m2": 0.75, "k_mesh": [4, 4, 1], "largest_force_eV_per_angstrom": 0.08, "relaxation_settled": true, "thickest_mixed_layer_angstrom": 2.0, "contact_atoms": 66, "contact_atoms_over_3.6_angstrom_from_the_semiconductors": 40, "structure_from_the_learned_potential": {"lattice_angstrom": [[-7.693, 0.0, 0.0], [-3.846, -10.879, 0.0], [2.253, -3.01, 41.847]], "species": ["Te", "Te", "Te", "Nb", "Nb", "Nb", "Te", "Te", "Te", "Nb", "Nb", "Nb", "Nb", "Nb", "Nb", "Nb", "Nb", "Si", "Nb", "Si", "Si", "Si", "Si", "Si", "Si", "Nb", "Si", "Nb", "Si", "Si", "Si", "Si", "Si", "Si", "Si", "Si", "Si", "Si", "Si", "Si", "Si", "Si", "Si", "Si", "Si", "Si", "Si", "Si", "Si", "Si", "Si", "Si", "Si", "Si", "Si", "Si", "Si", "Si", "Si", "Si", "Si", "Si", "Si", "Si", "Si", "Si", "Si", "Si", "Si", "Si", "Si", "Si", "Si", "Si", "Si", "Si", "Si", "Si", "Si", "Si", "Si", "Si", "Si", "Si", "Si", "Si", "Si", "Si", "Si", "Si", "Si", "Si", "Si", "Si", "Si", "Si", "Si", "Si", "Si", "Si", "Si", "Si", "Si", "Si", "Si", "Si", "Si", "Si", "Si", "Si", "Si", "Si", "Si", "Si", "Si", "Si", "Nb", "Si", "Si", "Si", "Si", "Si", "Si", "Si", "Si", "Si", "Nb", "Nb", "Nb", "Nb", "Nb", "Nb", "Nb", "Nb", "Nb", "Te", "Te", "Nb", "Te", "Nb", "Nb", "Te", "Te", "Te", "Te", "Te", "Te", "Nb", "Nb", "Nb", "Te", "Te", "Te", "Nb", "Nb", "Nb", "Nb", "Nb", "Nb", "Nb", "Nb", "Nb", "Te", "Te", "Te", "Nb", "Nb", "Nb", "Te", "Te", "Te"], "cartesian_positions_angstrom": [[-10.417, -10.903, -16.205], [-5.078, -3.521, -16.101], [-3.671, -7.3, -15.83], [-3.961, -0.835, -15.643], [-8.798, -8.718, -15.604], [-2.578, -4.793, -15.346], [-7.704, -6.044, -15.334], [-1.384, -2.268, -15.386], [-6.232, -9.58, -14.928], [-6.568, -1.872, -14.102], [-3.611, -9.507, -13.968], [-5.388, -5.34, -13.8], [-3.731, -2.659, -13.612], [-9.544, -7.137, -13.344], [-8.338, -4.047, -13.264], [-8.487, -10.316, -13.248], [-1.62, -0.77, -12.941], [-2.986, -4.936, -12.803], [-6.207, -8.336, -12.374], [-5.847, -3.574, -12.201], [-6.848, -0.371, -12.086], [-7.462, -6.152, -11.875], [-4.288, -6.575, -11.779], [-4.688, -1.415, -11.524], [-2.242, -2.815, -11.503], [-3.431, -8.89, -11.4], [-8.539, -8.417, -11.362], [-7.534, -2.455, -10.79], [-5.825, -9.489, -9.957], [-11.506, -10.909, -9.733], [-3.806, -0.167, -9.646], [-3.881, -5.468, -9.674], [-7.709, -5.395, -9.636], [-5.767, -4.078, -9.571], [-1.97, -4.064, -9.503], [-9.454, -9.554, -9.423], [-5.788, -8.225, -7.857], [-7.678, -1.341, -7.721], [-3.879, -6.83, -7.741], [-7.665, -6.793, -7.717], [-3.817, -1.363, -7.648], [-5.745, -2.696, -7.677], [-1.92, -2.712, -7.609], [-9.6, -8.115, -7.616], [-9.613, -9.515, -5.744], [-5.773, -9.484, -5.829], [-5.766, -4.079, -5.765], [-1.908, -4.116, -5.737], [-7.668, -5.454, -5.776], [-3.856, -5.46, -5.798], [-3.837, 0.021, -5.756], [-0.008, 0.026, -5.777], [-7.693, -6.8, -3.846], [-3.846, -6.8, -3.846], [-3.846, -1.36, -3.846], [-7.693, -1.36, -3.846], [-5.77, -2.72, -3.846], [-1.923, -2.72, -3.846], [-5.77, -8.159, -3.846], [-9.616, -8.159, -3.846], [-5.77, -4.08, -1.923], [-1.923, -4.08, -1.923], [-5.77, -9.519, -1.923], [-9.616, -9.519, -1.923], [-3.846, 0.0, -1.923], [0.0, 0.0, -1.923], [-3.846, -5.44, -1.923], [-7.693, -5.44, -1.923], [-3.846, -1.36, 0.0], [-7.693, -1.36, 0.0], [-3.846, -6.8, 0.0], [-7.693, -6.8, 0.0], [-5.77, -8.159, 0.0], [-9.616, -8.159, 0.0], [-1.923, -2.72, 0.0], [-5.77, -2.72, 0.0], [-5.77, -9.519, 1.923], [-9.616, -9.519, 1.923], [-1.923, -4.08, 1.923], [-5.77, -4.08, 1.923], [-3.846, -5.44, 1.923], [-7.693, -5.44, 1.923], [0.0, 0.0, 1.923], [-3.846, 0.0, 1.923], [-3.846, -6.8, 3.846], [-7.693, -6.8, 3.846], [-7.693, -1.36, 3.846], [-3.846, -1.36, 3.846], [-1.923, -2.72, 3.846], [-5.77, -2.72, 3.846], [-9.616, -8.159, 3.846], [-5.77, -8.159, 3.846], [-1.942, -4.053, 5.803], [-5.786, -4.06, 5.754], [-9.595, -9.567, 5.735], [-5.77, -9.54, 5.781], [-0.004, -0.02, 5.804], [-3.828, -0.031, 5.784], [-7.706, -5.405, 5.764], [-3.865, -5.43, 5.75], [-3.842, -6.912, 7.565], [-5.797, -2.665, 7.644], [-9.584, -8.177, 7.602], [-7.667, -6.821, 7.645], [-1.932, -2.697, 7.764], [-3.874, -1.35, 7.75], [-5.805, -8.204, 7.728], [-7.727, -1.303, 7.814], [-5.55, -4.142, 9.408], [-3.717, -5.574, 9.424], [-1.767, -4.249, 9.556], [-9.69, -9.407, 9.572], [-7.543, -5.658, 9.686], [-3.987, -10.659, 9.679], [-3.994, -0.028, 9.702], [-6.014, -9.446, 9.736], [-7.32, -3.612, 11.281], [-4.078, -6.546, 11.496], [-9.901, -7.99, 11.474], [-4.834, -3.275, 11.549], [-2.161, -4.217, 11.922], [-7.596, 0.002, 12.003], [-4.041, -0.84, 12.018], [-6.636, -8.886, 12.042], [-7.655, -6.021, 12.16], [-1.153, -1.996, 12.534], [-4.221, -8.523, 13.155], [-5.33, -5.188, 13.327], [-6.2, -1.873, 13.244], [-9.058, -9.732, 13.212], [-2.277, -6.292, 13.59], [-3.401, -2.875, 13.666], [-6.099, -10.818, 13.758], [-8.182, -4.108, 14.053], [-7.084, -7.461, 14.13], [-11.17, -10.658, 15.074], [-4.586, -7.047, 15.48], [-4.666, -0.822, 15.342], [-5.819, -3.45, 15.555], [-9.652, -8.418, 15.54], [-3.233, -4.655, 15.78], [-1.932, -2.162, 16.006], [-7.052, -9.467, 16.13], [-8.413, -5.952, 16.247], [-5.238, -1.182, 18.245], [-10.147, -8.578, 18.441], [-3.947, -4.871, 18.567], [-2.665, -2.317, 18.8], [-7.544, -9.803, 18.907], [-8.999, -6.104, 19.254], [-7.746, -3.58, 19.219], [-1.146, -0.026, 19.246], [-6.314, -7.314, 19.439], [-5.19, -3.021, 20.402], [-10.16, -10.58, 20.469], [-3.572, -6.985, 20.535], [-2.44, -4.08, 20.937], [-3.561, -0.752, 20.99], [-8.561, -8.328, 21.02], [-0.786, -1.862, 21.402], [-5.822, -9.316, 21.494], [-7.456, -5.464, 21.414], [-6.003, -1.499, 22.662], [-3.236, -8.855, 22.7], [-4.724, -5.084, 22.442], [-3.458, -2.61, 23.064], [-8.351, -10.132, 23.177], [-2.049, -6.291, 22.703], [-8.539, -3.823, 23.461], [-1.876, -0.331, 23.553], [-7.133, -7.56, 23.472]]}, "structure_relaxed_in_r2scan": {"lattice_angstrom": [[-7.693, 0.0, 0.0], [-3.846, -10.879, 0.0], [2.064, -3.052, 41.861]], "species": ["Te", "Te", "Te", "Nb", "Nb", "Nb", "Te", "Te", "Te", "Nb", "Nb", "Nb", "Nb", "Nb", "Nb", "Nb", "Nb", "Si", "Nb", "Si", "Si", "Si", "Si", "Si", "Si", "Nb", "Si", "Nb", "Si", "Si", "Si", "Si", "Si", "Si", "Si", "Si", "Si", "Si", "Si", "Si", "Si", "Si", "Si", "Si", "Si", "Si", "Si", "Si", "Si", "Si", "Si", "Si", "Si", "Si", "Si", "Si", "Si", "Si", "Si", "Si", "Si", "Si", "Si", "Si", "Si", "Si", "Si", "Si", "Si", "Si", "Si", "Si", "Si", "Si", "Si", "Si", "Si", "Si", "Si", "Si", "Si", "Si", "Si", "Si", "Si", "Si", "Si", "Si", "Si", "Si", "Si", "Si", "Si", "Si", "Si", "Si", "Si", "Si", "Si", "Si", "Si", "Si", "Si", "Si", "Si", "Si", "Si", "Si", "Si", "Si", "Si", "Si", "Si", "Si", "Si", "Si", "Nb", "Si", "Si", "Si", "Si", "Si", "Si", "Si", "Si", "Si", "Nb", "Nb", "Nb", "Nb", "Nb", "Nb", "Nb", "Nb", "Nb", "Te", "Te", "Nb", "Te", "Nb", "Nb", "Te", "Te", "Te", "Te", "Te", "Te", "Nb", "Nb", "Nb", "Te", "Te", "Te", "Nb", "Nb", "Nb", "Nb", "Nb", "Nb", "Nb", "Nb", "Nb", "Te", "Te", "Te", "Nb", "Nb", "Nb", "Te", "Te", "Te"], "cartesian_positions_angstrom": [[-10.415, -10.837, -16.106], [-5.065, -3.47, -16.085], [-3.637, -7.252, -15.832], [-3.934, -0.814, -15.696], [-8.747, -8.626, -15.69], [-2.533, -4.75, -15.36], [-7.673, -6.019, -15.352], [-1.33, -2.216, -15.336], [-6.206, -9.573, -14.944], [-6.532, -1.866, -14.041], [-3.645, -9.379, -13.873], [-5.429, -5.292, -13.749], [-3.697, -2.636, -13.597], [-9.471, -7.162, -13.365], [-8.316, -4.042, -13.295], [-8.474, -10.31, -13.342], [-1.627, -0.77, -12.865], [-2.96, -4.937, -12.833], [-6.195, -8.349, -12.391], [-5.782, -3.521, -12.109], [-6.779, -0.294, -12.092], [-7.46, -6.166, -11.884], [-4.275, -6.578, -11.853], [-4.636, -1.341, -11.552], [-2.203, -2.887, -11.513], [-3.401, -8.849, -11.335], [-8.485, -8.467, -11.358], [-7.513, -2.37, -10.796], [-5.867, -9.46, -9.983], [-11.55, -10.885, -9.731], [-3.783, -0.183, -9.613], [-3.9, -5.514, -9.706], [-7.732, -5.391, -9.674], [-5.779, -4.089, -9.604], [-2.019, -4.074, -9.518], [-9.429, -9.564, -9.41], [-5.816, -8.238, -7.86], [-7.684, -1.316, -7.725], [-3.906, -6.846, -7.75], [-7.678, -6.784, -7.735], [-3.815, -1.381, -7.629], [-5.756, -2.697, -7.703], [-1.913, -2.725, -7.617], [-9.612, -8.116, -7.622], [-9.62, -9.51, -5.744], [-5.79, -9.489, -5.825], [-5.772, -4.078, -5.776], [-1.908, -4.12, -5.74], [-7.67, -5.458, -5.782], [-3.862, -5.464, -5.808], [-3.85, 0.014, -5.749], [-0.016, 0.027, -5.773], [-7.693, -6.8, -3.846], [-3.846, -6.8, -3.846], [-3.846, -1.36, -3.846], [-7.693, -1.36, -3.846], [-5.77, -2.72, -3.846], [-1.923, -2.72, -3.846], [-5.77, -8.159, -3.846], [-9.616, -8.159, -3.846], [-5.77, -4.08, -1.923], [-1.923, -4.08, -1.923], [-5.77, -9.519, -1.923], [-9.616, -9.519, -1.923], [-3.846, 0.0, -1.923], [0.0, 0.0, -1.923], [-3.846, -5.44, -1.923], [-7.693, -5.44, -1.923], [-3.846, -1.36, 0.0], [-7.693, -1.36, 0.0], [-3.846, -6.8, 0.0], [-7.693, -6.8, 0.0], [-5.77, -8.159, 0.0], [-9.616, -8.159, 0.0], [-1.923, -2.72, 0.0], [-5.77, -2.72, 0.0], [-5.77, -9.519, 1.923], [-9.616, -9.519, 1.923], [-1.923, -4.08, 1.923], [-5.77, -4.08, 1.923], [-3.846, -5.44, 1.923], [-7.693, -5.44, 1.923], [0.0, 0.0, 1.923], [-3.846, 0.0, 1.923], [-3.846, -6.8, 3.846], [-7.693, -6.8, 3.846], [-7.693, -1.36, 3.846], [-3.846, -1.36, 3.846], [-1.923, -2.72, 3.846], [-5.77, -2.72, 3.846], [-9.616, -8.159, 3.846], [-5.77, -8.159, 3.846], [-1.934, -4.038, 5.82], [-5.785, -4.05, 5.76], [-9.583, -9.574, 5.73], [-5.775, -9.551, 5.778], [0.001, -0.023, 5.813], [-3.823, -0.052, 5.79], [-7.702, -5.392, 5.757], [-3.86, -5.42, 5.746], [-3.847, -6.952, 7.517], [-5.801, -2.668, 7.666], [-9.556, -8.173, 7.588], [-7.659, -6.786, 7.641], [-1.919, -2.682, 7.792], [-3.871, -1.35, 7.777], [-5.827, -8.211, 7.717], [-7.715, -1.276, 7.844], [-5.532, -4.144, 9.441], [-3.718, -5.623, 9.365], [-1.814, -4.267, 9.566], [-9.621, -9.371, 9.574], [-7.532, -5.656, 9.71], [-3.93, -10.618, 9.707], [-3.947, -0.031, 9.737], [-5.977, -9.42, 9.755], [-7.371, -3.537, 11.252], [-3.991, -6.545, 11.465], [-9.698, -7.94, 11.485], [-4.814, -3.213, 11.515], [-2.356, -4.291, 11.918], [-7.567, 0.032, 12.038], [-4.009, -0.788, 12.044], [-6.653, -8.9, 12.05], [-7.514, -6.08, 12.078], [-1.146, -1.935, 12.512], [-4.156, -8.454, 13.146], [-5.173, -5.197, 13.31], [-6.165, -1.859, 13.223], [-9.05, -9.707, 13.271], [-2.187, -6.315, 13.595], [-3.381, -2.862, 13.714], [-6.034, -10.793, 13.843], [-8.136, -4.088, 13.882], [-6.989, -7.497, 14.134], [-11.135, -10.576, 15.123], [-4.581, -7.013, 15.483], [-4.649, -0.767, 15.277], [-5.773, -3.449, 15.493], [-9.596, -8.341, 15.566], [-3.134, -4.634, 15.775], [-1.879, -2.098, 16.022], [-7.003, -9.46, 16.186], [-8.319, -5.871, 16.209], [-5.252, -1.16, 18.128], [-10.122, -8.546, 18.504], [-3.938, -4.805, 18.56], [-2.705, -2.214, 18.815], [-7.498, -9.869, 18.999], [-9.006, -6.061, 19.196], [-7.805, -3.532, 19.28], [-1.064, -0.016, 19.333], [-6.333, -7.291, 19.523], [-5.226, -2.892, 20.372], [-9.997, -10.678, 20.459], [-3.546, -6.857, 20.551], [-2.482, -4.039, 20.974], [-3.545, -0.786, 21.088], [-8.6, -8.269, 21.046], [-0.828, -1.832, 21.478], [-5.918, -9.352, 21.547], [-7.577, -5.452, 21.45], [-6.042, -1.5, 22.71], [-3.251, -8.83, 22.639], [-4.812, -5.01, 22.395], [-3.499, -2.606, 23.247], [-8.371, -10.154, 23.229], [-2.179, -6.222, 22.818], [-8.597, -3.806, 23.51], [-1.883, -0.321, 23.618], [-7.257, -7.526, 23.523]]}}, {"contact_face": "(110)", "contact_strains_percent": [4.9, -2.5], "area_angstrom2": 83.7, "formula": "Nb31Si102Te25", "electron_barrier_eV": 0.39, "hole_barrier_eV": 0.73, "interface_energy_J_per_m2": 0.77, "rough_electron_barriers_at_the_semiconductors_upper_and_lower_faces_from_the_field_in_its_middle_eV": [0.66, 0.12], "depth_of_the_deepest_atom_whose_bonding_differs_from_the_bulks_angstrom": 3.9, "k_mesh": [4, 4, 1], "largest_force_eV_per_angstrom": 0.109, "relaxation_settled": true, "thickest_mixed_layer_angstrom": 2.7, "contact_atoms": 56, "contact_atoms_over_3.6_angstrom_from_the_semiconductors": 35, "structure_from_the_learned_potential": {"lattice_angstrom": [[7.693, 5.44, 0.0], [-7.693, 5.44, 0.0], [2.163, 1.706, 39.815]], "species": ["Te", "Te", "Te", "Nb", "Nb", "Nb", "Te", "Te", "Te", "Nb", "Nb", "Nb", "Nb", "Nb", "Nb", "Si", "Nb", "Si", "Si", "Si", "Nb", "Nb", "Si", "Si", "Si", "Si", "Nb", "Si", "Si", "Si", "Si", "Si", "Si", "Si", "Si", "Si", "Si", "Si", "Si", "Si", "Si", "Si", "Si", "Si", "Si", "Si", "Si", "Si", "Si", "Si", "Si", "Si", "Si", "Si", "Si", "Si", "Si", "Si", "Si", "Si", "Si", "Si", "Si", "Si", "Si", "Si", "Si", "Si", "Si", "Si", "Si", "Si", "Si", "Si", "Si", "Si", "Si", "Si", "Si", "Si", "Si", "Si", "Si", "Si", "Si", "Si", "Si", "Si", "Si", "Si", "Si", "Si", "Si", "Si", "Si", "Si", "Si", "Si", "Si", "Si", "Si", "Si", "Si", "Si", "Si", "Si", "Si", "Si", "Si", "Si", "Si", "Si", "Si", "Si", "Si", "Si", "Si", "Te", "Si", "Si", "Si", "Si", "Te", "Te", "Te", "Te", "Nb", "Nb", "Nb", "Te", "Te", "Te", "Te", "Te", "Nb", "Nb", "Nb", "Te", "Te", "Te", "Nb", "Nb", "Nb", "Nb", "Nb", "Nb", "Nb", "Nb", "Nb", "Te", "Te", "Te", "Nb", "Nb", "Nb", "Te", "Te", "Te"], "cartesian_positions_angstrom": [[-0.554, 0.821, -15.818], [-0.315, 4.533, -15.854], [-0.586, 8.186, -15.808], [1.66, 2.543, -15.796], [-5.973, 4.494, -15.656], [1.685, 6.551, -15.381], [-3.68, 2.846, -15.216], [3.7, 4.56, -15.11], [-3.918, 6.376, -14.676], [-1.138, 2.743, -13.741], [-1.169, 6.138, -13.703], [1.172, 0.833, -13.597], [0.431, 8.761, -13.211], [1.644, 3.94, -13.192], [3.678, 6.636, -13.051], [1.146, 6.38, -12.786], [-4.054, 4.257, -12.611], [-1.784, 8.192, -11.872], [3.975, 4.265, -11.836], [-0.554, 4.527, -11.788], [6.433, 5.571, -11.785], [-4.393, 7.048, -11.732], [0.492, 2.152, -11.587], [-2.346, 2.675, -11.469], [-6.346, 4.971, -11.42], [2.143, 8.019, -11.387], [1.796, 3.887, -10.305], [-3.694, 5.255, -9.97], [-1.998, 6.972, -9.785], [-0.15, 5.537, -9.598], [3.917, 5.37, -9.604], [-1.939, 1.368, -9.549], [1.938, 6.724, -9.486], [-5.688, 6.819, -9.47], [-7.619, 5.447, -9.46], [-3.848, 4.116, -7.84], [-0.031, 4.111, -7.715], [-1.952, 8.115, -7.72], [3.903, 4.099, -7.634], [-1.93, 2.736, -7.667], [-0.012, 9.434, -7.654], [1.951, 8.147, -7.643], [1.962, 2.811, -7.634], [1.944, 6.798, -5.738], [-1.935, 6.784, -5.782], [-1.907, 1.367, -5.756], [1.914, 1.354, -5.766], [-3.854, 5.426, -5.833], [-0.003, -0.016, -5.775], [0.008, 5.454, -5.766], [3.867, 5.468, -5.737], [-3.846, 4.08, -3.846], [0.0, 9.519, -3.846], [0.0, 4.08, -3.846], [3.846, 4.08, -3.846], [-1.923, 8.159, -3.846], [1.923, 2.72, -3.846], [1.923, 8.159, -3.846], [-1.923, 2.72, -3.846], [-1.923, 6.8, -1.923], [1.923, 1.36, -1.923], [1.923, 6.8, -1.923], [-1.923, 1.36, -1.923], [-7.693, 5.44, -1.923], [3.846, 5.44, -1.923], [-3.846, 5.44, -1.923], [0.0, 5.44, -1.923], [0.0, 9.519, 0.0], [3.846, 4.08, 0.0], [-3.846, 4.08, 0.0], [0.0, 4.08, 0.0], [1.923, 2.72, 0.0], [-1.923, 2.72, 0.0], [-1.923, 8.159, 0.0], [1.923, 8.159, 0.0], [1.923, 1.36, 1.923], [-1.923, 1.36, 1.923], [-1.923, 6.8, 1.923], [1.923, 6.8, 1.923], [3.846, 5.44, 1.923], [0.0, 5.44, 1.923], [-7.693, 5.44, 1.923], [-3.846, 5.44, 1.923], [3.846, 4.08, 3.846], [0.0, 4.08, 3.846], [0.0, 9.519, 3.846], [-3.846, 4.08, 3.846], [-1.923, 2.72, 3.846], [1.923, 8.159, 3.846], [1.923, 2.72, 3.846], [-1.923, 8.159, 3.846], [-1.935, 1.359, 5.749], [1.934, 6.798, 5.764], [1.913, 1.331, 5.731], [-1.923, 6.805, 5.803], [-0.001, 5.461, 5.766], [-3.849, 5.442, 5.783], [3.86, 5.413, 5.787], [-0.025, -0.015, 5.787], [-1.937, 2.782, 7.612], [1.918, 2.718, 7.604], [1.896, 8.191, 7.663], [3.885, 4.025, 7.714], [0.012, 4.088, 7.676], [-0.043, 9.521, 7.744], [-3.883, 4.12, 7.746], [-1.899, 8.043, 7.836], [-1.957, 1.426, 9.49], [1.921, 6.739, 9.489], [3.873, 5.499, 9.556], [1.852, 1.459, 9.562], [-0.036, 0.066, 9.66], [-3.959, 5.46, 9.731], [0.198, 5.14, 9.786], [-1.854, 6.581, 9.832], [1.638, 3.328, 10.979], [1.812, 8.043, 11.412], [-1.942, 3.036, 11.435], [-0.084, 9.412, 11.474], [-2.136, 8.255, 11.5], [3.707, 4.302, 11.541], [-4.224, 4.283, 11.81], [1.058, 6.323, 13.222], [1.228, 2.557, 13.362], [0.561, 9.874, 13.925], [-2.806, 7.91, 14.091], [-4.693, 5.757, 14.173], [3.074, 4.692, 14.184], [2.946, 8.221, 14.316], [5.156, 6.37, 14.321], [-2.393, 4.361, 14.534], [1.792, 4.451, 16.603], [-5.894, 6.273, 16.641], [1.719, 8.046, 16.739], [3.96, 6.283, 16.897], [-3.699, 8.08, 16.911], [-3.774, 4.41, 16.944], [-1.622, 6.225, 17.504], [-1.613, 2.629, 17.517], [6.092, 4.472, 17.486], [1.035, 6.17, 18.703], [1.039, 2.674, 18.65], [1.036, 9.93, 18.686], [3.435, 4.402, 19.127], [-4.291, 6.312, 19.154], [3.368, 8.081, 19.201], [5.747, 6.308, 19.674], [-1.894, 8.06, 19.609], [-1.968, 4.411, 19.678], [0.697, 0.865, 20.805], [0.748, 8.061, 20.806], [0.633, 4.402, 20.86], [2.822, 6.142, 21.306], [2.847, 2.685, 21.412], [-4.874, 4.519, 21.383], [5.12, 4.421, 21.609], [-2.651, 6.29, 21.631], [-2.769, 2.634, 21.722]]}, "structure_relaxed_in_r2scan": {"lattice_angstrom": [[7.693, 5.44, 0.0], [-7.693, 5.44, 0.0], [2.042, 1.703, 39.791]], "species": ["Te", "Te", "Te", "Nb", "Nb", "Nb", "Te", "Te", "Te", "Nb", "Nb", "Nb", "Nb", "Nb", "Nb", "Si", "Nb", "Si", "Si", "Si", "Nb", "Nb", "Si", "Si", "Si", "Si", "Nb", "Si", "Si", "Si", "Si", "Si", "Si", "Si", "Si", "Si", "Si", "Si", "Si", "Si", "Si", "Si", "Si", "Si", "Si", "Si", "Si", "Si", "Si", "Si", "Si", "Si", "Si", "Si", "Si", "Si", "Si", "Si", "Si", "Si", "Si", "Si", "Si", "Si", "Si", "Si", "Si", "Si", "Si", "Si", "Si", "Si", "Si", "Si", "Si", "Si", "Si", "Si", "Si", "Si", "Si", "Si", "Si", "Si", "Si", "Si", "Si", "Si", "Si", "Si", "Si", "Si", "Si", "Si", "Si", "Si", "Si", "Si", "Si", "Si", "Si", "Si", "Si", "Si", "Si", "Si", "Si", "Si", "Si", "Si", "Si", "Si", "Si", "Si", "Si", "Si", "Si", "Te", "Si", "Si", "Si", "Si", "Te", "Te", "Te", "Te", "Nb", "Nb", "Nb", "Te", "Te", "Te", "Te", "Te", "Nb", "Nb", "Nb", "Te", "Te", "Te", "Nb", "Nb", "Nb", "Nb", "Nb", "Nb", "Nb", "Nb", "Nb", "Te", "Te", "Te", "Nb", "Nb", "Nb", "Te", "Te", "Te"], "cartesian_positions_angstrom": [[-0.479, 0.858, -15.827], [-0.3, 4.55, -15.87], [-0.495, 8.172, -15.828], [1.719, 2.626, -15.762], [-5.956, 4.475, -15.643], [1.775, 6.504, -15.374], [-3.624, 2.863, -15.181], [3.813, 4.542, -15.002], [-3.877, 6.385, -14.641], [-1.095, 2.779, -13.712], [-1.163, 6.129, -13.688], [1.212, 0.829, -13.555], [0.438, 8.762, -13.216], [1.736, 3.952, -13.155], [3.659, 6.69, -13.02], [1.166, 6.372, -12.793], [-4.028, 4.241, -12.606], [-1.803, 8.242, -11.89], [3.967, 4.306, -11.744], [-0.431, 4.544, -11.787], [6.5, 5.543, -11.848], [-4.316, 7.091, -11.683], [0.517, 2.18, -11.53], [-2.326, 2.644, -11.461], [-6.314, 4.892, -11.397], [2.123, 8.008, -11.364], [1.827, 3.858, -10.063], [-3.687, 5.195, -10.022], [-2.069, 7.009, -9.804], [-0.221, 5.57, -9.627], [3.904, 5.427, -9.585], [-1.931, 1.369, -9.538], [1.871, 6.724, -9.474], [-5.628, 6.74, -9.438], [-7.614, 5.47, -9.477], [-3.856, 4.113, -7.859], [-0.049, 4.126, -7.747], [-1.98, 8.116, -7.727], [3.849, 4.078, -7.649], [-1.934, 2.738, -7.661], [-0.034, 9.439, -7.68], [1.93, 8.146, -7.632], [1.932, 2.742, -7.612], [1.932, 6.802, -5.73], [-1.94, 6.789, -5.786], [-1.922, 1.359, -5.758], [1.902, 1.329, -5.746], [-3.851, 5.417, -5.841], [-0.022, -0.032, -5.785], [0.005, 5.451, -5.782], [3.842, 5.458, -5.749], [-3.846, 4.08, -3.846], [0.0, 9.519, -3.846], [0.0, 4.08, -3.846], [3.846, 4.08, -3.846], [-1.923, 8.159, -3.846], [1.923, 2.72, -3.846], [1.923, 8.159, -3.846], [-1.923, 2.72, -3.846], [-1.923, 6.8, -1.923], [1.923, 1.36, -1.923], [1.923, 6.8, -1.923], [-1.923, 1.36, -1.923], [-7.693, 5.44, -1.923], [3.846, 5.44, -1.923], [-3.846, 5.44, -1.923], [0.0, 5.44, -1.923], [0.0, 9.519, 0.0], [3.846, 4.08, 0.0], [-3.846, 4.08, 0.0], [0.0, 4.08, 0.0], [1.923, 2.72, 0.0], [-1.923, 2.72, 0.0], [-1.923, 8.159, 0.0], [1.923, 8.159, 0.0], [1.923, 1.36, 1.923], [-1.923, 1.36, 1.923], [-1.923, 6.8, 1.923], [1.923, 6.8, 1.923], [3.846, 5.44, 1.923], [0.0, 5.44, 1.923], [-7.693, 5.44, 1.923], [-3.846, 5.44, 1.923], [3.846, 4.08, 3.846], [0.0, 4.08, 3.846], [0.0, 9.519, 3.846], [-3.846, 4.08, 3.846], [-1.923, 2.72, 3.846], [1.923, 8.159, 3.846], [1.923, 2.72, 3.846], [-1.923, 8.159, 3.846], [-1.929, 1.362, 5.75], [1.938, 6.798, 5.762], [1.923, 1.328, 5.728], [-1.914, 6.809, 5.805], [0.006, 5.461, 5.764], [-3.836, 5.439, 5.782], [3.867, 5.413, 5.793], [-0.02, -0.015, 5.79], [-1.918, 2.778, 7.62], [1.926, 2.721, 7.588], [1.91, 8.188, 7.659], [3.894, 4.024, 7.726], [0.024, 4.092, 7.669], [-0.03, 9.523, 7.754], [-3.867, 4.116, 7.741], [-1.887, 8.051, 7.836], [-1.944, 1.43, 9.499], [1.941, 6.728, 9.476], [3.9, 5.49, 9.573], [1.88, 1.486, 9.557], [-0.008, 0.091, 9.656], [-3.95, 5.466, 9.714], [0.199, 5.143, 9.78], [-1.841, 6.581, 9.835], [1.665, 3.355, 10.974], [1.854, 8.06, 11.365], [-1.934, 3.042, 11.46], [-0.035, 9.413, 11.45], [-2.116, 8.3, 11.471], [3.719, 4.32, 11.58], [-4.215, 4.346, 11.804], [1.125, 6.378, 13.227], [1.239, 2.588, 13.359], [0.623, 9.902, 13.89], [-2.789, 7.933, 14.086], [-4.636, 5.759, 14.163], [3.119, 4.699, 14.201], [3.016, 8.212, 14.386], [5.207, 6.362, 14.362], [-2.355, 4.355, 14.56], [1.752, 4.463, 16.562], [-5.934, 6.296, 16.586], [1.689, 8.068, 16.726], [3.913, 6.291, 16.89], [-3.737, 8.068, 16.904], [-3.823, 4.464, 16.935], [-1.638, 6.255, 17.529], [-1.655, 2.641, 17.571], [6.054, 4.474, 17.51], [0.996, 6.182, 18.672], [1.017, 2.684, 18.64], [0.988, 9.967, 18.652], [3.394, 4.437, 19.133], [-4.334, 6.308, 19.143], [3.359, 8.069, 19.186], [5.774, 6.276, 19.682], [-1.927, 8.077, 19.64], [-1.948, 4.462, 19.69], [0.683, 0.867, 20.789], [0.709, 8.083, 20.748], [0.616, 4.431, 20.82], [2.8, 6.163, 21.334], [2.814, 2.711, 21.379], [-4.897, 4.504, 21.391], [5.08, 4.444, 21.647], [-2.706, 6.306, 21.652], [-2.773, 2.643, 21.713]]}}], "notes_on_the_results": {"notes": ["in 2 of its 3 cells the two crystals have mixed, so the interface isn't abrupt: the barrier there is that of the mixed layer found, and not of the contact's own crystal and face, and the interface energy includes the heat of that reaction, as far as this thin cell and short search let it go", "the search could add or remove atoms at the chemical potentials given, as if from a reservoir, and the interface energy includes what that gained; had the two crystals been their only source, with pure elements left over, the same cells would give 0.95 J/m², or less if those elements reacted in turn"]}, "run_times": ["structure search with the learned potential PET-MAD, 3 runs (158 to 171 atoms): 705 to 777 s each on 16 vCPUs (AMD EPYC).", "r²SCAN relaxation in our DFT code, 3 runs (158 to 171 atoms): 220 to 328 s each on 16 vCPUs (AMD EPYC).", "r²SCAN single point in our DFT code (160 atoms): 1,016 s on 16 vCPUs (AMD EPYC).", "r²SCAN single point in our DFT code, 2 runs (158 to 171 atoms): 218 to 226 s each on 16 vCPUs (AMD EPYC)."]}